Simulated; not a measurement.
{"formula": "Sc2Pt2Ga3Al", "space_group": "Cm", "property": "Bader charges", "method": {"name": "r²SCAN, with Bader's analysis of the density", "program": "our DFT code", "known_error": "In our tests on over 100 crystals, our DFT code's and VASP's mean charges of an element differed by 0.01 e in the median, and by about 0.3 e at most, in perchlorates, where our DFT code's match a calculation with all the electrons."}, "notes": ["Sites are numbered by element in the order of the structure's list, and are given only where an element's atoms differ by 0.05 e or more.", "A Bader charge is not an oxidation state: in a salt it's usually smaller, and in an alloy it also counts how the atoms share the space.", "Our own script averages the atoms' charges, and gives any maximum of the density on a bond between two like atoms of a non-metal or metalloid to those atoms.", "Electrons between the atoms, as in an electride, count as an atom's unless the density has a maximum there.", "The values leave out spin–orbit coupling."], "values": {"mean_charges_e": {"Sc": 1.61, "Pt": -2.29, "Ga": -0.08, "Al": 1.59}, "charges_of_unlike_sites_e": {"Pt1": -2.45, "Pt2": -2.12, "Ga1": 0.03, "Ga2": -0.24, "Ga3": -0.03}, "mean_basin_volumes_Å3": {"Sc": 11.4, "Pt": 26.9, "Ga": 16.8, "Al": 8.7}}, "structure": {"cell": {"a": 9.744, "b": 4.207, "c": 6.616, "beta": 90.29}, "sites": [["Sc", "2a", 0, 0, 0], ["Sc", "2a", 0.1616, 0, 0.5055], ["Pt", "2a", 0.2836, 0, 0.0022], ["Pt", "2a", 0.8735, 0, 0.5034], ["Ga", "2a", 0.4504, 0, 0.7022], ["Ga", "2a", 0.4527, 0, 0.2996], ["Ga", "2a", 0.7082, 0, 0.7997], ["Al", "2a", 0.7194, 0, 0.1991]], "relaxed_in": "r²SCAN", "starting_structure": "a calculated one from the Open Quantum Materials Database"}, "ground_state": {"method": "r²SCAN", "program": "our DFT code", "energy_above_hull_meV_per_atom": 17, "magnetic_order": "none"}, "run_times": {"this_property": ["Our DFT code, r²SCAN single point with Bader charges (8 atoms, 750 k-points): 29 s on 16 vCPUs (AMD EPYC)."]}}